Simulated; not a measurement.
{"formula": "NaGaH3BP2O10", "space_group": "C2/c", "property": "surface energy and band edges", "of": {"face": "(2 0 -1)", "terminations": ["HO (out of HO2), with 2 O (out of PO3) at 0.94 Å, NaB at 1.05 Å, PO2 (out of PO3) at 1.18 Å, HO (out of HO2) at 2.13 Å, GaH at 2.34 Å, HO2 at 2.54 Å, PO3 at 3.51 Å, NaB at 3.63 Å, PO3 at 3.75 Å, HO2 at 4.71 Å and GaH at 4.91 Å beneath it as cut", "O (out of HO2), with O (out of PO3) at 1.01 Å, PO (out of PO3) at 1.22 Å, O (out of HO2) at 2.24 Å and GaH at 2.38 Å beneath it as cut"]}, "method": {"name": "r²SCAN on a slab", "program": "dft"}, "notes": ["The cut isn't flat, but goes round some atoms.", "The slab's two sides differ, so its energy and stress are their means, and any pair of numbers is in the order of the terminations.", "The slab is bare and stoichiometric. A learned potential (PET-OMat) chose its cut.", "The remaining notes are on the crystal's structure and ground state.", "The gap in r²SCAN is typically 20 to 30% too narrow, by our tests."], "caution": "Some of these results are doubtful; see the notes after them.", "values": {"mean_surface_energy_J_per_m2": null, "ionisation_energy_eV": null, "electron_affinity_eV": null}, "structure": {"cell": {"a": 10.395, "b": 8.114, "c": 9.074, "beta": 116.5}, "sites": [["Na", "4e", 0, 0.1351, 0.25], ["Ga", "4c", 0.25, 0.25, 0], ["H", "4d", 0.25, 0.25, 0.5], ["H", "8f", -0.0099, 0.3181, 0.9272], ["B", "4e", 0, 0.5298, 0.25], ["P", "8f", 0.2224, 0.0666, 0.6778], ["O", "8f", 0.0621, 0.3703, 0.9013], ["O", "8f", 0.1108, 0.4205, 0.2484], ["O", "8f", 0.1619, 0.1995, 0.5413], ["O", "8f", 0.1719, 0.1064, 0.11], ["O", "8f", 0.1743, 0.0983, 0.8105]], "relaxed_in": "r²SCAN", "starting_structure": "a measured one from the Crystallography Open Database", "slab": {"atoms": 108, "thickness_A": 15.4, "surface_cell": {"a": 8.11, "b": 9.15, "gamma": 116.3}}}, "ground_state": {"method": "r²SCAN", "program": "dft", "energy_above_hull_meV_per_atom": 0, "magnetic_order": "none"}, "notes_on_the_results": {"notes": ["As cut, the slab has an electric field inside, from a polar cut or from charge that passes between its sides, and it wasn't relaxed. Another termination of this face needn't have one. Such a field tilts a slab's levels, and makes its energy depend on its thickness. So its figures are unreliable, and none is given as a value.", "The cut breaks 12.0 Na–O (2.47 to 2.62 Å), 4.5 Ga–O (1.97 to 2.00 Å) and 1.5 B–O (1.46 Å) bonds per nm², besides 4.5 H···O (1.98 Å) hydrogen bonds, for the two new faces together.", "The remaining notes are on the crystal's structure and ground state.", "Learned potentials relaxed some other structures of this formula and put them higher, and DFT didn't calculate them, so one may still be lower."], "on_the_method": {"known_error": "None applies, since it gives no value."}}, "run_times": {"this_property": ["The learned potential PET-OMat, first guess at the structure, which DFT may not use (36 atoms): 10 s on 4 vCPUs (Intel Xeon).", "The learned potential PET-OMat, screening and relaxations of candidate slabs, 7 runs: from 12 s (at most 128 atoms) to 20 min (at most 128 atoms, 11 faces) on 16 vCPUs (AMD EPYC), summing to 52 min.", "r²SCAN relaxation in a fixed cell, 4 runs (4 k-points, cell with vacuum): from 46 s (108 atoms, 8 steps) to 3.4 min (216 atoms, 14 steps) on 16 vCPUs, summing to 7.4 min.", "r²SCAN single point, 19 runs: from 7 s (36 atoms, 48 k-points) to 5.5 min (108 atoms, 54 k-points, cell with vacuum) on 16 vCPUs (AMD EPYC), summing to 27 min.", "r²SCAN single point, 2 runs (36 atoms, 36 k-points): 15 to 16 s each on 4 vCPUs (AMD EPYC).", "r²SCAN single point with band energies, 2 runs (bands at 14 k-points, cell with vacuum): 2.4 min (180 atoms, 6 k-points) and 3.1 min (216 atoms, 4 k-points) on 16 vCPUs (AMD EPYC).", "r²SCAN single point with band energies, 2 runs (36 atoms, bands at 1 k-point): 9 s (16 k-points) and 11 s (30 k-points) on 4 vCPUs (AMD EPYC).", "HSE06 single point with band energies (36 atoms, 16 k-points, bands at 1 k-point): 17 s on 16 vCPUs (AMD EPYC).", "HSE06 single point (108 atoms, 4 k-points, cell with vacuum): 1.9 min on 16 vCPUs (AMD EPYC).", "Together these used 25 vCPU-hours.", "These runs were for 6 cuts of its faces together."]}}